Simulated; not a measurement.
{"formula": "LiTlS", "space_group": "P4/nmm", "property": "point defect", "of": {"defect": "interstitial Li"}, "method": {"name": "HSE06 supercell at one k-point, with the atoms held where r²SCAN+rVV10 left them after a search in PBEsol, and corrected for its size", "program": "VASP 6.6.1, with our DFT code for the band gap and the permittivities, and pydefect 0.10.1 for the correction"}, "notes": ["Charges from +1 to −1 were calculated, in a supercell of 48 atoms whose images lie 11.1 Å apart. There, at one mean-value k-point, away from Γ, VASP relaxed seven defect structures with PBEsol, and then, with r²SCAN+rVV10, the best at each charge that the defect held. A relaxation stops, often at its first step in the second functional, once it is predicted to gain under 4 meV more in the first or 8 meV in the second, and that gain is counted. One that runs out of steps may have up to 50 meV left. The size correction (after Kumagai and Oba) uses a static permittivity of 12 to 83 by axis.", "Only its likeliest places were calculated, so a lower one may have been missed. Only the nearest neighbours are listed, so longer bonds may be left out.", "A shallow level's depth isn't the hybrid's own, since the model takes its mass and permittivity from the study in r²SCAN.", "The remaining notes are on the crystal's structure and ground state.", "The gap in r²SCAN+rVV10 is typically 20 to 30% too narrow, by our tests.", "With spin–orbit coupling a gap in r²SCAN+rVV10 is usually too narrow, so it needn't be nearer the real one than the gap without."], "values": {"host_band_gap_eV": 1.51, "stable_charges": [1, 0], "transition_levels": [{"charges": "+1/0", "above_valence_band_eV": 1.51, "below_conduction_band_eV": 0.0, "kind": "shallow donor"}]}, "structure": {"origin_choice": 2, "cell": {"a": 3.919, "c": 8.35}, "sites": [["Li", "2a", 0.75, 0.25, 0], ["Tl", "2c", 0.25, 0.25, 0.3427], ["S", "2c", 0.25, 0.25, 0.8288]], "relaxed_in": "r²SCAN+rVV10", "starting_structure": "a calculated one, made by putting other elements into a structure from the Materials Project or the Crystallography Open Database and relaxing it with the learned potential PET-OMat"}, "ground_state": {"method": "r²SCAN+rVV10", "program": "our DFT code", "energy_above_hull_meV_per_atom": 34, "magnetic_order": "none"}, "notes_on_the_results": {"notes": ["VASP then ran HSE06 on three of the defect's structures and on the perfect cell, with the atoms held. Those are the states that were stable in r²SCAN or might become so, and the hybrid hasn't tested any other charge. The valence-band top is the perfect cell's highest level, moved by r²SCAN's step from its k-point to the true top, and the gap of 1.5 eV is HSE06's by our DFT code. These values leave out spin–orbit coupling, which narrows the ground state's gap by 0.15 eV.", "As the Fermi level rises through the gap, the defect's charge goes from +1 to 0. (+1/0) is shallow: no deeper state of its electron was found, and a hydrogen-like model with a calculated band mass of 0.28 free-electron masses binds it by under 0.01 eV. No negative state was found to be stable in the gap (though the crossing (+1/−1) lies only 0.16 eV inside the conduction band).", "Counting from the valence-band top, the study from r²SCAN+rVV10's energies, in the same gap, has (+1/0) shallow, under 0.01 eV from the conduction-band bottom by a hydrogen-like model.", "At a charge of +1, it has 2 S at 2.32 Å, 2 Tl at 2.66 Å and 1 Li at 2.76 Å."], "on_the_method": {"known_error": "This sort of defect wasn't checked systematically, but donors' levels deeper than 0.1 eV were 0.3 eV from measured ones on average, and anion vacancies' 0.5 eV."}}, "run_times": {"this_property": ["Our DFT code, r²SCAN single point, 2 runs (6 atoms): 5 s (64 k-points) and 7 s (294 k-points) on 4 vCPUs (Intel Xeon).", "Our DFT code, r²SCAN single point with band energies, 4 runs (6 atoms): from 5 s (64 k-points, bands at 20 k-points) to 8 s (64 k-points, bands at 64 k-points) on 4 vCPUs (Intel Xeon), summing to 24 s.", "Our DFT code, HSE06 single point with band energies (6 atoms, 128 k-points, bands at 4 k-points): 35 s on 16 vCPUs (Intel Xeon).", "Our DFT code, r²SCAN DFPT Γ-point phonons, permittivity and Born charges with their ground state (6 atoms, 128 k-points, further k-points of its own for the field's response): 31 s on 16 vCPUs (Intel Xeon).", "Our DFT code, r²SCAN DFPT Γ-point phonons with their ground state (6 atoms, 432 k-points): 33 s on 16 vCPUs (Intel Xeon).", "pydefect, finite-size charge corrections, 9 runs: 2 to 3 s each on 4 vCPUs (AMD EPYC), summing to 22 s.", "Its runs, timed or not, include those on the perfect crystal, and the semilocal search for the defect's structures."]}}